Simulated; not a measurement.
{"formula": "CaMnO3", "space_group": "Pnma", "property": "lattice thermal conductivity", "of": {"temperature_K": 600}, "method": {"name": "the phonons' Boltzmann equation with three-phonon, four-phonon and isotope scattering but none by spins, and wave-like tunnelling between branches, on forces from r²SCAN+U", "program": "The DFT code, phono3py 4.13 and FourPhonon 1.3, with our own scripts for the force constants", "known_error": "In our test of r²SCAN near 300 K on 44 crystals that are bonded in three dimensions, it lay typically 13% above single crystals' measured values and 50% above polycrystals', and one in ten was off by a factor of 2. None of those was a metal or a magnet, or held hydrogen."}, "notes": ["The crystal is taken as perfectly ordered, and any mixing of its elements on one kind of site, as in a solid solution, would usually lower the conductivity, and greatly if their masses differ widely.", "The conductivity is a mean over directions, for the perfect lattice as it is at 0 K, whether or not that survives to this temperature.", "The force constants were fitted to the forces in 70 randomly displaced supercells, with Born charges found by perturbation theory with PBEsol+U, on the crystal as relaxed in that, with a U of 3.9 eV on Mn.", "The forces are those of the antiferromagnetic state that was calculated, at 0 K. Heat that the spins carry is left out, and so is their scattering of phonons. That scattering would lower the lattice's part, above all where the spins are disordered. In our test at 300 K, MnF₂, MnO and MnTe, and NiO and Fe₂O₃ with a U, came out at 0.7 to 1.4 times their measured conductivities, but Cr₂O₃ at 3.4 times.", "The strongest bonds set the cubic forces' share, which says little of a loosely held atom.", "The carriers' medians are weighted by the heat that each mode carries, and that of the free path needn't be the product of the other two. These medians follow whichever modes still carry the heat, so more scattering can raise them.", "Branches are counted from the lowest at each wavevector.", "The phonons' mesh has 315 wavevectors, and a listed mode's share of the heat is that of all its equivalent wavevectors together. The modes nearest Γ also stand for the longer waves that the mesh misses, so their shares, and those of the lowest frequencies, depend on the mesh.", "Tunnelling between branches is in the conductivity, and is left out of the shares of the heat and of the medians.", "The grains' walls are taken to scatter every phonon. The values by axis within one grain have the bulk crystal's tunnelling.", "An element's sites are numbered in the order in which the structure lists them.", "The heat capacity and the diffusivity too are the vibrations' alone.", "Wavevectors q are in the reciprocal axes of the conventional cell.", "The remaining notes are on the crystal's structure and ground state.", "In our tests on oxides, the gap in r²SCAN with a U missed measured ones by 0.5 eV on average, and was about as often too wide as too narrow.", "r²SCAN+U can choose the wrong magnetic order, or give one to a crystal that really has none."], "structure": {"cell": {"a": 5.281, "b": 7.433, "c": 5.248}, "sites": [["Ca", "4c", 0.0381, 0.25, 0.4929], ["Mn", "4a", 0, 0, 0], ["O", "4c", 0.4879, 0.25, 0.5697], ["O", "8d", 0.2121, 0.5361, 0.7112]], "relaxed_in": "r²SCAN+U (U = 1.7 eV on Mn)", "starting_structure": "a calculated one from the Materials Project"}, "values": {"conductivity_W_per_m_K": 4.5, "conductivity_by_axis_W_per_m_K": {"a": 4.7, "b": 4.5, "c": 4.4}, "isotopically_pure_conductivity_W_per_m_K": 4.6, "conductivity_in_100_nm_grains_W_per_m_K": 3.8, "conductivity_by_axis_within_one_100_nm_grain_W_per_m_K": {"a": 3.9, "b": 3.9, "c": 3.7}, "frequency_below_which_heat_is_carried_in_100_nm_grains_cm-1": {"50%": 109, "90%": 352}, "percent_of_heat_by_the_lowest_three_branches_in_100_nm_grains": 64, "lattice_thermal_diffusivity_mm2_per_s": 1.2, "isochoric_heat_capacity_MJ_per_m3_K": 3.73, "heat_carriers": {"median_free_path_nm": 17, "median_speed_km_per_s": 4.3, "median_lifetime_ps": 3.3, "percent_of_heat_capacity_that_carries_half_the_heat": 0.57}, "frequency_below_which_heat_is_carried_cm-1": {"50%": 99, "90%": 322}, "percent_of_heat_by_frequency_cm-1": {"0 to 100": 51, "100 to 150": 22, "150 to 200": 5, "200 to 250": 5, "250 to 300": 5, "300 to 350": 4, "350 to 400": 2, "400 to 450": 1, "over 450": 5}, "percent_of_heat_by_branch": {"1": 21, "2": 24, "3": 27, "4": 2, "5": 2, "6": 1, "7 to 60": 25}, "modes_that_carry_the_most_heat": [{"branch": 3, "at": "q = (0, 0, 1/9)", "equivalent_wavevectors": 2, "frequency_cm-1": 60, "speed_km_per_s": 8.3, "lifetime_ps": 13, "percent_of_heat": 4.5}, {"branch": 3, "at": "q = (1/7, 1/5, 0)", "equivalent_wavevectors": 4, "frequency_cm-1": 109, "speed_km_per_s": 8.0, "lifetime_ps": 5.1, "percent_of_heat": 3.8}, {"branch": 3, "at": "q = (1/7, 0, 0)", "equivalent_wavevectors": 2, "frequency_cm-1": 73, "speed_km_per_s": 7.7, "lifetime_ps": 8.0, "percent_of_heat": 3.4}, {"branch": 3, "at": "q = (0, 1/5, 1/9)", "equivalent_wavevectors": 4, "frequency_cm-1": 99, "speed_km_per_s": 8.3, "lifetime_ps": 4.1, "percent_of_heat": 3.1}, {"branch": 3, "at": "q = (1/7, 1/5, 1/9)", "equivalent_wavevectors": 8, "frequency_cm-1": 124, "speed_km_per_s": 7.5, "lifetime_ps": 2.7, "percent_of_heat": 3.1}, {"branch": 3, "at": "q = (0, 1/5, 0)", "equivalent_wavevectors": 2, "frequency_cm-1": 77, "speed_km_per_s": 8.3, "lifetime_ps": 5.4, "percent_of_heat": 2.6}, {"branch": 1, "at": "q = (1/7, 0, 1/9)", "equivalent_wavevectors": 4, "frequency_cm-1": 51, "speed_km_per_s": 4.2, "lifetime_ps": 12, "percent_of_heat": 2.4}, {"branch": 3, "at": "q = (1/7, 0, 1/9)", "equivalent_wavevectors": 4, "frequency_cm-1": 96, "speed_km_per_s": 7.6, "lifetime_ps": 3.4, "percent_of_heat": 2.2}], "heat_capacity_weighted_anharmonic_linewidth_percent_of_frequency": 3.9, "cubic_forces_at_classical_thermal_displacements_percent_of_harmonic": 20, "four_phonon_percent_of_heat_carrying_phonons_scattering": 12, "tunnelling_percent_of_conductivity": 21}, "ground_state": {"method": "r²SCAN+U", "program": "dft", "energy_above_hull_meV_per_atom": 12, "magnetic_order": "antiferromagnetic"}, "notes_on_the_results": {"notes": ["The conductivity would be 12% higher without four-phonon scattering, and unchanged in the relaxation-time approximation.", "Our own correction for the longest sound waves, which phono3py's mesh samples poorly, gives 13% of the conductivity.", "Tunnelling isn't calculated again for the mean values without four-phonon scattering, with one isotope of each element and in grains, but is held at 0.95 W/(m K).", "By the fitted force constants, the lowest optical mode at Γ is 153 cm⁻¹, with 53% of its kinetic energy on Ca, 25% on O (25% on O2) and 22% on Mn; and the lowest mode of the waves that double the cell, at q = (0, 1/2, 0), is 106 cm⁻¹, moving the atoms mostly along c, with 37% of its kinetic energy on Mn, 32% on Ca and 31% on O (22% on O2).", "A separate calculation of its harmonic spectrum, by frozen waves, found no imaginary mode at its own wavevectors."]}, "run_times": {"this_property": ["Drawing of randomly displaced supercells: 3 s on 4 vCPUs (Intel Xeon).", "r²SCAN+U single point, 74 runs (spin-polarised): from 24 s (60 atoms, 12 k-points) to 2.2 min (100 atoms, 18 k-points) on 16 vCPUs (AMD EPYC), summing to 65 min.", "PBEsol+U single point (20 atoms, 54 k-points, spin-polarised): 15 s on 4 vCPUs (AMD EPYC).", "PBEsol+U single point (20 atoms, 200 k-points, spin-polarised): 15 s on 16 vCPUs (AMD EPYC).", "PBEsol+U relaxation (20 atoms, 54 k-points, spin-polarised, 5 steps): 10 s on 16 vCPUs (AMD EPYC).", "PBEsol+U single point with band energies, 4 runs (20 atoms, 200 k-points, spin-polarised): from 13 s (bands at 6 k-points) to 24 s (bands at 105 k-points) on 16 vCPUs (AMD EPYC), summing to 76 s.", "PBEsol+U DFPT permittivity and Born charges with their ground state (20 atoms, 120 k-points, 800-point k-mesh for the field's response in a reduced basis, spin-polarised): 5.9 min on 32 vCPUs (AMD EPYC).", "phono3py and FourPhonon, phonon Boltzmann transport with three-phonon scattering and randomly sampled four-phonon processes, after a fit of force constants to given forces (20 atoms, 315 three-phonon q-points): 4.5 min on 16 vCPUs (Intel Xeon).", "Together these used 22 vCPU-hours."]}}